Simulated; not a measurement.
{"formula": "CdSiAsP", "space_group": "I2_12_12_1", "property": "point defect", "of": {"defect": "Al on Si's site"}, "method": {"name": "r²SCAN supercell at one k-point, searched from several starting structures in PBEsol, corrected for its size, and set against HSE06's band edges", "program": "VASP 6.6.1, with our DFT code for the band edges and the permittivity, and pydefect 0.10.1 for the correction", "known_error": "Twenty-four acceptors' levels were 0.26 eV from measured ones on average, and mostly too deep; formation energies were 0.5 eV off for Schottky and Frenkel pairs, nearly all in halides, and a like calculation of neutral oxygen vacancies was 0.8 eV off."}, "notes": ["Charges from +1 to −1 were calculated, in a supercell of 48 atoms whose images lie 10.7 Å apart. There, at one mean-value k-point, away from Γ, VASP relaxed seven defect structures with PBEsol, and then, with r²SCAN, the best at each charge that the defect held. A relaxation stops, often at its first step in the second functional, once it is predicted to gain under 4 meV more in the first or 8 meV in the second, and that gain is counted. One that runs out of steps may have up to 50 meV left. The size correction (after Kumagai and Oba) uses a static permittivity of 12.6 to 13.2 by axis.", "Only the nearest neighbours are listed, so longer bonds may be left out.", "The remaining notes are on the crystal's structure and ground state.", "The gap in r²SCAN is typically 20 to 30% too narrow, by our tests."], "values": {"host_band_gap_eV": 1.85, "stable_charges": [0, -1], "transition_levels": [{"charges": "0/-1", "above_valence_band_eV": 0.03, "below_conduction_band_eV": 1.82, "kind": "shallow acceptor"}], "formation_energy_with_fermi_level_at_valence_band_top_eV": {"+1": 1.37, "0": 1.07, "-1": 1.1}, "formation_energy_with_fermi_level_in_mid_gap_eV": 0.18, "growth_for_these_energies": {"favours_the_defect": "most", "chemical_potentials_from_elements_at_0_K_eV": {"Al": -1.21, "Si": -0.37}, "in_equilibrium_with": ["the phases into which the crystal would decompose, in its place", "solid AlP from the Materials Project", "solid Cd₃As₂ from the Materials Project", "solid CdAs₂ from the Materials Project"]}}, "structure": {"cell": {"a": 5.766, "b": 5.846, "c": 10.705}, "sites": [["Cd", "4c", 0, 0.25, 0.1173], ["Si", "4c", 0, 0.25, 0.6208], ["As", "4a", 0.2884, 0, 0.25], ["P", "4b", 0.25, 0.5485, 0]], "relaxed_in": "r²SCAN", "starting_structure": "a calculated one, made by putting other elements into a structure from the Materials Project or the Crystallography Open Database and relaxing it with the learned potential PET-OMat"}, "ground_state": {"method": "r²SCAN", "program": "our DFT code", "energy_above_hull_meV_per_atom": 6, "magnetic_order": "none"}, "notes_on_the_results": {"notes": ["Aligned by the mean electrostatic potential, HSE06's valence-band top lies 0.25 eV below r²SCAN's, and its conduction-band bottom 0.11 eV above r²SCAN's, whose gap is 1.49 eV with the supercell's settings. Unless it is said below, a deep level stays put while those edges move, so its depth changes by that edge's shift.", "The level (0/−1) is shallow: no deeper state of its hole was found by a search that began in PBEsol, and a hydrogen-like model with a calculated band mass of 0.33 free-electron masses binds it by roughly 0.027 eV. No positive state was found to be stable in the gap (though the crossing (+1/−1) lies only 0.14 eV inside the valence band).", "At a charge of −1, it has 2 P at 2.34 Å and 2 As at 2.41 Å, where Si had 2 P at 2.27 Å and 2 As at 2.35 Å.", "At a charge of +1 it or the atoms near it can rearrange, but the best such structure that was found misses being stable by 0.30 eV where it comes nearest: it has 2 As at 2.34 Å and 2 P at 2.35 Å, where Si had 2 P at 2.27 Å and 2 As at 2.35 Å, and lies 0.4 Å off the site, and 2 P atoms have moved 0.8 Å off their sites.", "These energies put the crystal 6 meV per atom above its competing phases of other formulas, which is within the functional's error, so it is taken as level with them, which narrows the chemical potentials' range or fixes them.", "With the Fermi level less than 0.75 eV below the conduction-band bottom its energy is below zero, so it would form until it had pushed the Fermi level back."]}, "run_times": {"this_property": ["Our DFT code, r²SCAN single point (8 atoms, 72 k-points): 8 s on 4 vCPUs (AMD EPYC).", "Our DFT code, HSE06 single point with band energies (8 atoms, 75 k-points, bands at 5 k-points): 75 s on 16 vCPUs (AMD EPYC).", "Our DFT code, r²SCAN single point with band energies (8 atoms, 5×5×5 k-mesh, bands at 4 k-points): 13 s on 4 vCPUs (AMD EPYC).", "Our DFT code, r²SCAN DFPT Γ-point phonons, permittivity and Born charges with their ground state (8 atoms, 128 k-points, further k-points of its own for the field's response): 43 s on 16 vCPUs (AMD EPYC).", "pydefect, finite-size charge corrections, 6 runs: 1 to 2 s each on 4 vCPUs (AMD EPYC), summing to 11 s.", "Its runs, timed or not, include those on the perfect crystal, and any on an element, but not those behind its hull of competing phases."]}}